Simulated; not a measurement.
{"fragment": "SiCl2N(C(CH3)(NCH(CH3)2))(CH(CH3)2)", "formula": "SiC8H17N2Cl2", "face": "CoSi(100)", "about": "Part of a network of reactions for the thermal atomic layer deposition of CoSi on itself. The slab was cut from the crystal at rev-vdW-DF2's lattice (a = 4.419 Å), and is 7.5 Å thick, with its lowest 50% of atoms held and Co and Si outermost. In rev-vdW-DF2 it had the lowest surface energy, by only 1 to 3%, of 29 endings of 6 low-index faces that aren't polar, each in its smallest cell, at chemical potentials midway between those of the film's equilibria with its two neighbouring solids. In rev-vdW-DF2's tests of this slab with Cl, CO and an adatom, a finer k-mesh than the energies' moved an energy of adsorption by up to 0.008 eV (0.5%), a wider cell (where the site was the same) by 0.005 eV (0.3%), and more held layers by 0.01 eV (0.7%), where the percentages are of those energies' mean size. The clean slab has no moment in rev-vdW-DF2, but r²SCAN+rVV10 has a magnetic state that is 20 meV an atom lower, which isn't used.", "method": "Plane-wave PAW DFT. rev-vdW-DF2 made the structures and vibrations, from starts that learned potentials proposed, and r²SCAN+rVV10, optB88-vdW and RPBE are single points on those structures. optB88-vdW is close kin to rev-vdW-DF2, so their agreement shows little, and RPBE has no dispersion, so it binds large fragments too weakly. A star marks what is adsorbed. Each fragment is alone in its cell on a clean face, where a film that grows is crowded and rough. Energies are electronic, with no zero-point energy unless they say so. The slab is Co64Si64, with its lowest 64 atoms held, in a cell of 1.56 nm² by 27.5 Å, with a dipole correction. Its k-mesh is 2×2 shifted for structures and 2×2 shifted for energies, which are extrapolated from a Gaussian smearing of 0.2 eV. Each energy had a search for lower electronic states. rev-vdW-DF2's also tested for a magnet, and the other methods have spin only where it found one. Free molecules and solids were relaxed in rev-vdW-DF2 too, in cells and meshes of their own, and each method has one cutoff for them and the slab. Atoms count as bonded within 1.22 times the sum of their covalent radii plus 0.1 Å, and hollows of different stacking aren't told apart. Wavenumbers are with the slab held still, so by the reduced mass the stretch of a bond to one of its atoms is too low, by up to about half where that atom is much the lighter.", "search": "The learned potential PET-MAD relaxed 112 starts, which were made by docking it at random sites. It then tried 96 changes to the lowest. Another learned potential relaxed 144 more starts. DFT relaxed 4 of the proposed structures.", "known_errors": ["Against 9 binding energies of H, O and small molecules on Ru, Rh and Ir, derived from measurements, the mean absolute error was 0.33 eV (29% of the mean size) in rev-vdW-DF2, 0.49 (43%) in r²SCAN+rVV10, 0.33 (29%) in optB88-vdW and 0.29 (25%) in RPBE. In rev-vdW-DF2, all of them were too strong. RPBE's error is mostly that of NH₃ and two alkanes, which it binds too weakly or not at all. In rev-vdW-DF2, 7 differences between them of over 0.2 eV (0.61 on average) were 25% off, and 100% had the right sign. So rev-vdW-DF2 missed our pass mark (0.2 eV and 25%, with differences under 50% off and 85% right in sign). Trends between faces are barely tested. No measured case had a halogen, a precursor or a large ligand, or was on Mo or a compound.", "A random 75 early fragments were searched again, about three times as hard and from another seed. In rev-vdW-DF2 that found a state over 0.1 eV lower (3% of a mean formation energy) in 6 of them, by at most 0.8 eV. The larger ones among them had had about 50 to 65 starts on PET-MAD, where later ones have 112."], "first_starts_that_became_something_else_on_PET-MAD": {"[CH3][CH]([CH3])[N]1[C]2([CH3])[N]([CH]([CH3])[CH3])[Si]12[Cl]* + Cl*": 10, "SiClN(C(CH3)(NCH(CH3)2))(CH(CH3)2)* + Cl*": 10, "[CH3][CH]([CH3])[N]1[C]2([CH3])[N]([CH]([CH3])[CH3])[Si]12([Cl])[Cl]*": 7, "SiHCl2N(C(CH3)(NC(CH3)2))(CH(CH3)2)*": 2, "others": 5}, "formation_energy_eV": {"reaction": "8 CH4(g) + 2 NH3(g) + SiH4(g) + 2 HCl(g) → SiCl2N(C(CH3)(NCH(CH3)2))(CH(CH3)2)* + 13.5 H2(g)", "rev-vdW-DF2": 2.19, "r²SCAN+rVV10": 2.83, "optB88-vdW": 1.94, "RPBE": 6.78, "range": "4.84 eV, 141% of their mean size (0.89 eV without RPBE)", "signs": "agree"}, "in_rev-vdW-DF2": {"bonded": "N to 1 Co; N to 1 Si; Si to 1 Co and 1 Si", "bonds_to_the_slab_Å": {"N6–Co(s)": [1.98], "N17–Si(s)": [2.08], "Si28–Co(s)": [2.16], "Si28–Si(s)": [2.75]}, "own_bonds_Å": {"C1–C5": 1.5, "C5–N6": 1.3, "N6–C7": 1.5, "C7–C9": 1.53, "C7–C13": 1.53, "C5–N17": 1.44, "N17–C18": 1.55, "C18–C20": 1.53, "C18–C24": 1.53, "N17–Si28": 1.98, "Si28–Cl29": 2.11, "Si28–Cl30": 2.13}, "bader_charge_e": -0.32, "bader_charges_e": {"C1": 0.03, "C5": 0.93, "N6": -1.08, "C7": 0.29, "C9": 0.02, "C13": 0.02, "N17": -1.39, "C18": 0.24, "C20": 0.02, "C24": 0.0, "Si28": 1.88, "Cl29": -0.74, "Cl30": -0.74}, "work_function_eV": {"clean": 4.79, "with_it": 4.13}, "d_band_centre_of_the_bonded_atoms_when_clean_eV": -1.05, "largest_move_of_a_slab_atom_Å": 0.18, "wavenumbers_cm-1": "37 57 67 74 91 102 112 130 138 144 148 167 173 188 195 216 218 228 234 252 272 275 298 330 343 377 410 425 435 461 500 534 586 625 688 745 775 854 872 902 912 930 933 935 992 1015 1088 1110 1117 1122 1138 1143 1180 1292 1329 1343 1344 1349 1357 1366 1370 1373 1413 1420 1421 1425 1433 1441 1446 1449 1451 1454 1563 2890 2927 2929 2934 2942 2955 2961 2984 2991 3003 3008 3017 3022 3030 3035 3064 3103", "poses_and_their_eV_above_it_on_the_structures_mesh": [["N to 1 Co; N to 1 Si; Si to 1 Co and 1 Si", 0.0], ["N to 1 Co; N to 1 Si; Si to 1 Co and 1 Si; Cl to 1 Co", 0.16], ["N to 1 Co; N to 1 Si; Si to 1 Co and 1 Si; Cl to 1 Co", 0.17], ["N to 1 Si; Si to 1 Co", 0.17]], "structure_Å": "C1 0.00 0.00 4.32; H2 -0.95 -0.30 4.79; H3 0.77 -0.72 4.63; H4 0.27 0.98 4.71; C5 -0.14 -0.01 2.82; N6 -0.51 0.99 2.07; C7 -0.75 2.35 2.66; H8 -1.05 2.94 1.79; C9 0.52 3.02 3.18; H10 0.89 2.64 4.14; H11 1.33 2.93 2.45; H12 0.31 4.10 3.32; C13 -1.94 2.38 3.61; H14 -2.81 1.87 3.17; H15 -1.74 1.94 4.60; H16 -2.23 3.43 3.78; N17 0.12 -1.28 2.20; C18 -0.92 -2.35 2.61; H19 -0.96 -3.00 1.71; C20 -0.61 -3.26 3.79; H21 0.24 -3.92 3.60; H22 -0.42 -2.71 4.73; H23 -1.50 -3.89 3.95; C24 -2.31 -1.72 2.77; H25 -3.07 -2.51 2.62; H26 -2.51 -0.93 2.05; H27 -2.47 -1.32 3.79; Si28 2.05 -1.70 2.08; Cl29 2.61 -2.94 3.69; Cl30 2.85 0.12 2.84; Co(s) -0.79 0.93 0.11; Si(s) 0.19 -1.16 0.13; Co(s) 2.34 -2.18 0.00"}, "run_times": ["a search for a fragment's poses with the learned potential PET-MAD (158 atoms): 1,561 s on 16 vCPUs (Intel Xeon).", "relaxations with a learned potential, and not DFT (158 atoms): 56 s on one shared H100.", "rev-vdW-DF2 relaxation of a slab, 5 runs (128 to 158 atoms): 64 to 929 s each on 16 vCPUs (AMD EPYC, Intel Xeon).", "rev-vdW-DF2 single point on a slab, with a search for lower electronic states, 3 runs (128 to 158 atoms): 39 to 4,168 s each on 16 vCPUs (AMD EPYC, Intel Xeon).", "r²SCAN+rVV10 single point on a slab, with a search for lower electronic states, 2 runs (128 to 158 atoms): 226 to 685 s each on 16 vCPUs (AMD EPYC).", "optB88-vdW single point on a slab, with a search for lower electronic states, 2 runs (128 to 158 atoms): 64 to 112 s each on 16 vCPUs (AMD EPYC, Intel Xeon).", "RPBE single point on a slab, with a search for lower electronic states, 2 runs (128 to 158 atoms): 42 to 95 s each on 16 vCPUs (AMD EPYC, Intel Xeon).", "rev-vdW-DF2 force constants of an adsorbate by finite differences in the DFT code, 5 runs (158 atoms): 1,159 to 6,409 s each on 16 vCPUs (AMD EPYC, Intel Xeon)."]}